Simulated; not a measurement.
{"formula": "PaOsPO", "space_group": "P4/nmm", "property": "a calculation that gave no result", "of": {"calculation": "an absorption spectrum with spin–orbit coupling", "settings": {"gap": "HSE06", "wavelength": 589, "thickness": 500}}, "method": {"name": "an absorption spectrum with spin–orbit coupling, for the crystal as relaxed in r²SCAN", "program": "dft"}, "notes": ["The remaining notes are on the crystal's structure and ground state.", "Few compounds of Pa have been made, so a missing competing phase is likelier than usual.", "The ground state's two gaps alone don't show whether spin–orbit coupling has inverted the bands."], "caution": "The crystal's structure or ground state is in some doubt; see the notes after the results.", "structure": {"origin_choice": 2, "cell": {"a": 3.966, "c": 7.681}, "sites": [["Pa", "2c", 0.25, 0.25, 0.3301], ["Os", "2a", 0.75, 0.25, 0], ["P", "2c", 0.25, 0.25, 0.8384], ["O", "2b", 0.75, 0.25, 0.5]], "relaxed_in": "r²SCAN", "starting_structure": "a calculated one from the Alexandria database"}, "ground_state": {"method": "r²SCAN", "program": "dft", "energy_above_hull_meV_per_atom": 0, "magnetic_order": "none"}, "notes_on_the_results": {"notes": ["With spin–orbit coupling r²SCAN's bands have no gap, against 0.06 eV without it, and a metal's spectrum with the coupling hasn't been set up here.", "The remaining notes are on the crystal's structure and ground state.", "In r²SCAN, a gap as narrow as this crystal's is often half the real one, or less."]}, "run_times": {"this_calculation": ["r²SCAN single point (8 atoms, 64 k-points): 5 s on 4 vCPUs (AMD EPYC).", "r²SCAN+SOC single point with band energies (8 atoms, 216 k-points, with a search for the band edges over many further k-points): 9 s on 16 vCPUs (Intel Xeon).", "Together these used 2.7 vCPU-minutes."]}}